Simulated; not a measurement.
{"formula": "Sr2MnWO6", "space_group": "P2_1/c", "property": "magnetic ordering temperature, exchange couplings and magnons", "method": {"name": "r²SCAN+U (U = 1.7 eV on Mn and 3 eV on W) fit to collinear orders' energies, with a classical Monte Carlo", "program": "The DFT code and UppASD 6.0.2", "known_error": "On oxides and fluorides with a U it was mostly too low, and came within a quarter of the measured ordering temperature for 7 of 9 in our first test but only 1 of 11 in a second, where it gave 0.1 to 2 times the measured one, and it was far too high for a ferromagnetic iodide."}, "notes": ["These values belong to the calculated collinear order, which may well not be the real one, and another order would have others.", "The couplings are from the energies of collinear orders, with the relaxed crystal held. 17 runs were made, in cells of up to 40 atoms. The k-meshes have 16 to 36 points.", "The model leaves out anisotropy, which can hold a collinear order against a small gain.", "The Curie–Weiss temperature is much rougher than an ordering temperature, and can have the wrong sign where couplings compete.", "A coupling's neighbours are the number of such pairs that an atom of its first site has, on average.", "With the same couplings, quantum spins S would have mean-field and Curie–Weiss temperatures (S + 1)/S times as large as these classical ones.", "With a U the couplings and magnons may still be too strong. Classical spins order too low, which can hide that in the temperature.", "The values leave out spin–orbit coupling.", "The remaining notes are on the crystal's structure and ground state.", "In our tests on oxides of divalent Mn or Ni, the gap in r²SCAN with a U was mostly too narrow, by up to 1.8 eV.", "r²SCAN+U can choose the wrong magnetic order, or give one to a crystal that really has none."], "caution": "Some of these results are doubtful; see the notes after them.", "values": {"neel_temperature_K": null, "mean_field_temperature_K": null, "curie_weiss_temperature_K": -56, "model_keeps_the_order": false, "magnon_bandwidth_meV": null, "mean_spins_with_what_they_induce_μB": {"Mn": 5.0}, "chief_couplings": [{"pair": "Mn–Mn", "distance_Å": 5.68, "neighbours": 12, "spins": "half opposed", "J_meV": -0.81}, {"pair": "Mn–Mn", "distance_Å": 8.02, "neighbours": 2, "spins": "opposed", "J_meV": -0.77}, {"pair": "Mn–Mn", "distance_Å": 8.04, "neighbours": 2, "spins": "opposed", "J_meV": -1.53}]}, "measured": ["The measured magnetic order is antiferromagnetic, at 10 K, by neutron diffraction, on a polycrystal (Azad et al., Journal of Magnetism and Magnetic Materials, 2001).", "The measured Néel temperature is 13 K, by magnetisation measurements, on a polycrystal (Azad et al., Journal of Magnetism and Magnetic Materials, 2001).", "The measured Weiss temperature is −71 K (quoted by Thompson et al., arXiv:1312.6553, 2013).", "A real order can be non-collinear, or repeat over a longer distance than any of the few arrangements that are calculated.", "A measured Weiss temperature is the intercept of a fit, and depends on the range that is fitted and on the crystal field as well as on the exchange.", "Measured: Curie-Weiss temperature -71 K (double perovskite).", "Measured: Curie-Weiss temperature -71 K."], "structure": {"cell": {"a": 5.679, "b": 5.694, "c": 9.819, "beta": 125.24}, "sites": [["Sr", "4e", 0.2543, 0.028, 0.7495], ["Mn", "2a", 0, 0, 0], ["W", "2d", 0.5, 0, 0.5], ["O", "4e", 0.2006, 0.0134, 0.2649], ["O", "4e", 0.2664, 0.7039, 0.0326], ["O", "4e", 0.3334, 0.2321, 0.0347]], "relaxed_in": "r²SCAN+U (U = 1.7 eV on Mn and 3 eV on W)", "starting_structure": "a measured one from the Crystallography Open Database"}, "ground_state": {"method": "r²SCAN+U", "program": "dft", "energy_above_hull_meV_per_atom": 0, "magnetic_order": "antiferromagnetic"}, "notes_on_the_results": {"notes": ["They are fitted to E = −Σ J e·e over pairs of unit vectors, so a positive J favours parallel spins. There are 6 couplings, out to 8.0 Å, which take in those of longer bonds. The fit misses the energies by 0.05 meV per spin, where those energies span 9.7 meV per spin. One of the orders lies 0.31 meV per spin below the calculated order.", "All of one atom's couplings add up to: Mn +4.29 meV. In such a sum each counts as positive where it favours this order. In the model, parallel spins lie 9.3 meV per spin above this order, with the structure held.", "Cooled in UppASD, the model ends in a spiral or canted state, 0.39 meV per spin below this order. That gain is 15.3% of the cooled state's energy. In that state the Mn–Mn pairs at 5.68 Å that are parallel in this order have a mean cosine of −0.24, and the Mn–Mn pairs at 5.68 Å that are opposed in this order have a mean cosine of +0.07.", "In a classical Monte Carlo (UppASD) the cooled state orders at 9.3 K, against 19 K in mean field. Since that state isn't the collinear order that was calculated, neither of its temperatures is given as a value.", "The remaining notes are on the crystal's structure and ground state.", "In rougher runs, whose k-points may differ, another magnetic order has nearly the lowest one's energy, and a gap in r²SCAN+U that is about 0.4 eV narrower."]}, "run_times": {"this_property": ["r²SCAN+U single point, 16 runs (spin-polarised): from 12 s (20 atoms, 36 k-points) to 41 s (40 atoms, 16 k-points) on 16 vCPUs, summing to 6.8 min.", "r²SCAN+U single point (20 atoms, 36 k-points, spin-polarised): 21 s on 4 vCPUs (AMD EPYC).", "UppASD, classical Heisenberg Monte Carlo temperature scan with the model's ground state (4 spins and 32 couplings per cell, supercells of some thousands of spins): 20 s on 16 vCPUs (AMD EPYC).", "Together these used 1.9 vCPU-hours."]}}